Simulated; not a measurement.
{"conductor": "Rh (fcc)", "boundary": "Σ29 (423)[11-2] symmetric tilt boundary", "disorientation_deg": 46.4, "series": ["The resistance of grain boundaries in Rh (fcc): symmetric tilt about [11-2]", "The resistance of the Σ29 (423)[11-2] symmetric tilt boundary in cubic conductors"], "method": "Landauer transmission at zero bias between two semi-infinite perfect crystals, from plane-wave PAW DFT in our DFT code, in r²SCAN, PBEsol and LAK (the meta-GGA of Lebeda, Aschebrock and Kümmel), all on one structure. The junction's potential comes from a slab of 137 atoms, with about 15 Å or more of each crystal, k-points that span 38 Å or more, a Gaussian smearing of 0.1 eV and no search for lower electronic states. The program then solved that slab again with Fermi–Dirac occupations at 300 K, on k-points that it chose for an error of 1% in the resistance (240 inequivalent ones in r²SCAN, where the table of runs counts the first run's). Each crystal's potential comes from a bulk run of its own. The plane waves fade out smoothly around 450 eV in r²SCAN, 360 eV in PBEsol and 570 eV in LAK. The conductance per area, G, is averaged over the electrons' energies at 300 K, with the atoms at rest, and is summed over 422 inequivalent k-points in r²SCAN, which the program refined. With G₁ and G₂ the perfect crystals' ballistic conductances, the specific resistance is 1/G − (1/G₁ + 1/G₂)/2, a formula that takes the arriving electrons' directions to be randomised. 1 fΩ m² is 10⁻¹⁵ Ω m².", "structure_found_by": "The clean boundary is flat, ordered and at 0 K. 1,367 trials on interatomic potentials, ranked by the learned potential PET-MAD, proposed its forms. r²SCAN relaxed the best in a periodic bicrystal, whose boundaries are about 12 Å apart, and this is the lowest that ended soundly, or the simplest that ties with it. It was then set between two perfect crystals at r²SCAN's lattice, which were held at the offset of that bicrystal's grains, and r²SCAN relaxed the 18 Å between them again, in a slab with about 7 Å or more of each.", "tests": "On 15 ordered grain boundaries in 11 conductors, 25 Å of each crystal in the slab changed the resistance by at most 0.5%. Relaxing a region about 10 Å thicker around each of those boundaries changed its resistance by at most 2%. As a second code, SIESTA with TBtrans repeated 200 of our smaller ordered boundaries in PBEsol, on the same structures and by the same formula. Of those, 95 had a guest, and 183 were drawn at random. It gave no result on 2 more. Our DFT code's whole resistance differed from SIESTA's by a median 1.3%, and by at most 20%.", "lab_check": "This method missed its lab check. As a share of what measured polycrystals show for each boundary crossed, which is itself uncertain by up to twofold, the median resistance of clean coincidence boundaries was about 90% in Al, 20% in Cu and 20% in Ni. Against less certain measurements it was about 50% in Au and 80% in Mo. Aluminium's coherent twin resisted 9 times as much as in its one measurement, in each of two programs. Earlier studies by this method missed too, as real boundaries in bulk metals resisted more than the calculated ones.", "results": {"r²SCAN": {"specific_resistance_fOhm_m2": 0.395, "conductance_per_fOhm_m2": 1.196, "perfect_crystal's_ballistic_conductance_per_fOhm_m2": 2.27, "percent_of_channels_reflected": 47.3, "program's_estimate_of_the_k_sum's_error_in_the_conductance_percent": 0.8}, "PBEsol": {"specific_resistance_fOhm_m2": 0.401, "conductance_per_fOhm_m2": 1.185, "perfect_crystal's_ballistic_conductance_per_fOhm_m2": 2.25, "percent_of_channels_reflected": 47.5, "program's_estimate_of_the_k_sum's_error_in_the_conductance_percent": 0.8}, "LAK": {"specific_resistance_fOhm_m2": 0.391, "conductance_per_fOhm_m2": 1.208, "perfect_crystal's_ballistic_conductance_per_fOhm_m2": 2.29, "percent_of_channels_reflected": 47.2, "program's_estimate_of_the_k_sum's_error_in_the_conductance_percent": 0.8}}, "range_across_methods_as_percent_of_their_mean": 2.6, "resistivity_that_one_such_boundary_across_a_line_every_10_nm_would_add_uOhm_cm": {"r²SCAN": 3.95, "PBEsol": 4.01, "LAK": 3.91}, "copper_calculated_likewise": {"boundary": "Σ29 (423)[11-2] symmetric tilt boundary", "specific_resistance_fOhm_m2": {"r²SCAN": 0.252, "PBEsol": 0.249, "LAK": 0.261}, "this_boundary's_over_that": {"r²SCAN": 1.6, "PBEsol": 1.6, "LAK": 1.5}}, "the_boundary": {"about": "In r²SCAN, for the clean boundary in the periodic bicrystal. A bond joins atoms within 3.24 Å. An atom is disturbed if its neighbours lie, as a root mean square, over a tenth of the shortest bond from their places in either grain.", "lattice_constants_A": [3.801, 3.801, 3.801], "energy_J_m2": 1.354, "excess_volume_A3_per_A2": 0.28, "repeat's_area_A2": 38.9, "the_boundary's_plane_is": "a glide plane", "disturbed_atoms_per_nm2": 36.0, "net_bonds_missing_per_nm2": 20.6, "shortest_distances_A": {"bicrystal": {"Rh–Rh": 2.46}, "bulk": {"Rh–Rh": 2.69}}}, "its_electrons": {"method": "r²SCAN", "percent_reflected_at_0.15_eV_below_the_Fermi_level_at_it_and_0.15_eV_above": [49, 47, 47], "least_and_most_Bader_charge_e": {"between_the_crystals": {"Rh": [-0.02, 0.02]}, "in_the_lower_crystal": {"Rh": 0.0}}}, "structure": {"repeat_in_the_plane_A": [[4.6548, 0.0, 0.0], [1.5516, 8.3556, 0.0]], "lower_crystal": {"fills_the_heights_below_A": 2.961, "vectors_A": [[4.6548, 0.0, 0.0], [1.5516, 8.3556, 0.0], [-2.3274, -1.2966, 0.3529]], "atoms_A": [["Rh", 1.164, 6.267, 5.96]]}, "atoms_between_A": [["Rh", 4.272, 8.285, 3.131], ["Rh", 1.945, 6.987, 3.5], ["Rh", 4.272, 5.69, 3.848], ["Rh", 1.945, 4.395, 4.186], ["Rh", 4.27, 3.094, 4.556], ["Rh", 1.942, 1.796, 4.906], ["Rh", 4.273, 0.496, 5.247], ["Rh", 3.507, 7.563, 5.617], ["Rh", 1.177, 6.269, 5.968], ["Rh", 3.5, 4.966, 6.308], ["Rh", 1.171, 3.677, 6.651], ["Rh", 3.496, 2.372, 7.007], ["Rh", 1.158, 1.076, 7.373], ["Rh", 5.045, 8.142, 7.746], ["Rh", 2.721, 6.846, 8.076], ["Rh", 5.039, 5.557, 8.427], ["Rh", 2.711, 4.248, 8.78], ["Rh", 5.071, 2.959, 9.095], ["Rh", 2.714, 1.656, 9.471], ["Rh", 0.391, 0.343, 9.898], ["Rh", 4.24, 7.504, 10.234], ["Rh", 1.998, 6.093, 10.501], ["Rh", 4.224, 4.737, 10.876], ["Rh", 1.929, 3.527, 11.357], ["Rh", 4.281, 2.268, 11.411], ["Rh", 5.057, 6.448, 12.429], ["Rh", 2.706, 7.706, 12.483], ["Rh", 3.45, 0.56, 12.968], ["Rh", 1.223, 1.916, 13.339], ["Rh", 3.466, 3.328, 13.606], ["Rh", 1.168, 4.521, 13.942], ["Rh", 3.49, 5.834, 14.368], ["Rh", 5.847, 7.137, 14.745], ["Rh", 1.935, 0.07, 15.061], ["Rh", 4.263, 1.38, 15.414], ["Rh", 1.946, 2.671, 15.766], ["Rh", 4.27, 3.966, 16.094], ["Rh", 1.934, 5.256, 16.465], ["Rh", 4.273, 6.55, 16.835], ["Rh", 1.947, 7.856, 17.189], ["Rh", 2.722, 0.788, 17.535], ["Rh", 0.399, 2.092, 17.871], ["Rh", 2.73, 3.384, 18.221], ["Rh", 5.049, 4.675, 18.594], ["Rh", 2.719, 5.975, 18.933], ["Rh", 5.047, 7.269, 19.29], ["Rh", 1.171, 0.218, 19.653], ["Rh", 3.497, 1.512, 19.995], ["Rh", 1.17, 2.81, 20.345], ["Rh", 3.495, 4.104, 20.699], ["Rh", 1.167, 5.406, 21.059]], "upper_crystal": {"fills_the_heights_above_A": 21.233, "vectors_A": [[-4.6548, 0.0, 0.0], [-1.5516, -8.3556, 0.0], [2.3274, 1.2966, 0.3529]], "atoms_A": [["Rh", 0.388, 2.089, 17.881]]}}, "run_times": ["r²SCAN relaxation between two leads, in our DFT code (91 atoms): 16 s on one H200.", "r²SCAN transmission in our DFT code (137 atoms): 560 s on one H200.", "PBEsol transmission in our DFT code (137 atoms): 398 s on one H200.", "LAK transmission in our DFT code (137 atoms): 2,143 s on one H200."]}